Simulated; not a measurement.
{"formula": "ScMg2Cu3", "space_group": "P4/mmm", "property": "optical response and colour of a metal", "method": {"name": "r²SCAN", "program": "dft", "known_error": "In our tests on 21 metals, its reflectance near 633 nm missed the measured one by 4 percentage points in the median, but by 19 to 28 in copper, TiN and AuAl₂, and in an earlier test by 38 in VN."}, "notes": ["The spectrum is that of independent particles, without local fields or spin–orbit coupling. The free electrons' damping isn't calculated, but taken as 0.1 eV. The transitions between bands are smeared by 0.1 eV, and their lifetimes, which would smooth peaks and dips, are left out.", "A reflectance is a flat surface's at normal incidence, and the colour is that of its mirror reflection in daylight. They and ε are means over polarisations. The film is free-standing and has that mean ε, and the sunlight is AM1.5G. The sphere is far smaller than the wavelength, and a value for a range is a mean over photon energy. The dip is the lowest clear local minimum from 390 to 750 nm, and its place is only rough.", "r²SCAN puts the filled d bands of Cu too high, so any transitions from them begin too low, in a true metal by some tenths of an eV.", "The lowest plasmon is taken as the first energy at which ε₁ rises through zero with an ε₂ under 2, or under 5 if that zero is sharp. The strongest peak of energy loss can lie far higher. Over 8 eV ε₁ often grazes zero, so the plasmon can be many eV wide, and another zero could have counted. Its energy hasn't been tested against measurement."], "values": {"unscreened_plasma_energy_of_free_electrons_eV": 6.0, "least_unscreened_plasma_energy_over_polarisations_eV": 5.72, "polarisation_of_plasmon_and_onset": "none, as they are those of the mean ε", "lowest_plasmon_eV": 12.72, "interband_onset_eV": null, "reflectance_percent": {"450 nm": 47, "550 nm": 68, "633 nm": 72, "650 nm": 73}, "permittivity_at_633_nm": {"ε1": -11, "ε2": 11}, "dip_in_reflectance": {"wavelength_nm": 420, "reflectance_percent": 41}, "interband_ε2": {"0.5 eV": 110, "0.75 eV": 46, "1 eV": 21, "1.25 eV": 15, "1.5 eV": 15, "2 eV": 11, "3 eV": 7.7, "5 eV": 4.5}, "plasmonic_quality_−ε1/ε2_at_633_nm": 1.0, "colour_CIELAB": {"L*": 86, "a*": -5, "b*": 17, "C*": 18}, "sunlight_absorbed_by_an_opaque_piece_percent": 27, "daylight_through_a_10_nm_film_percent": 36, "width_of_hyperbolic_range_eV": 0.0, "absorption_of_a_small_sphere_in_water_um2_per_um3": {"400 to 700 nm": 27, "700 to 1350 nm": 3.6}, "mean_interband_ε2_from_800_to_2500_nm": 34}, "structure": {"cell": {"a": 3.165, "c": 9.505}, "sites": [["Sc", "1a", 0, 0, 0], ["Mg", "2g", 0, 0, 0.3363], ["Cu", "1d", 0.5, 0.5, 0.5], ["Cu", "2h", 0.5, 0.5, 0.1717]], "relaxed_in": "r²SCAN", "starting_structure": "a calculated one from the Alexandria database"}, "ground_state": {"method": "r²SCAN", "program": "dft", "energy_above_hull_meV_per_atom": 59, "magnetic_order": "none"}, "notes_on_the_results": {"notes": ["The free electrons' plasma energy is 6.00 eV (6.1 across c and 5.7 along c). With the transitions between bands, the lowest plasmon lies at 12.72 eV, where the mean ε₁ rises through zero and ε₂, with the free electrons' part, is 0.61. By axis, the lowest plasmons are: none under 8 eV across c and 2.79 eV along c.", "Up to 8 eV, the mean ε₂ of the transitions between bands has a local peak of 11 at 3.8 eV. It is already over 1 at 0.3 eV, the lowest energy that is looked at, so no onset is given. A clear window, in which it stays under 1 just above the plasmon, is looked for only where the plasmon lies under 5 eV.", "At 633 nm, by axis, ε is −9.9 + 14i across c and −14 + 5.0i along c. Depending on the polarisation, it reflects 65% across c and 84% along c, a contrast of 19 points.", "Between 0.5 and 5 eV, a small sphere of it in water absorbs with its most prominent peak at 2.60 eV, where its cross-section for each volume is 48 μm² per μm³ and ε is −3.1 + 3.2i for the polarisation that absorbs most. By 5 eV that cross-section has risen further, to 119. The sphere's plasmon needs ε₁ near −3.5 and a small ε₂.", "From 2.80 eV to 3.56 eV, ε₁ is negative for one polarisation and positive for another. But to count as hyperbolic it has to be larger in size than ε₂ in both, and no such range is 0.05 eV wide. Within that stretch it comes nearest at 2.91 eV, where ε is −3.2 + 8.1i across c and 1.9 + 5.0i along c."]}, "run_times": {"this_property": ["r²SCAN single point with independent-particle optics (6 atoms, 588 k-points, 147-point k-mesh for the optics, 81 bands, k·p interpolation between the k-points): 44 s on 4 vCPUs (AMD EPYC)."]}}